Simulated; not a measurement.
{"formula": "Cs6ScS4", "space_group": "P6_3mc", "property": "orbital make-up of the electronic states", "method": {"name": "r²SCAN+rVV10, with Löwdin's projections of the states", "program": "our DFT code", "known_error": "In our tests on 61 crystals, our DFT code and VASP agreed within 0.05 eV on a centre and 1 point on a share nine times in ten, but another choice of orbitals often changes a share by 10 to 60% of itself, and typically moves a centre by 0.1 eV, or by 0.3 for an early metal's d and 0.7 for a metal's p."}, "notes": ["Our DFT code projects the states on free atoms' orbitals, made orthogonal by Löwdin's method, and our own script averages over energy, so counts and shares are approximate.", "A shell's centre is the mean energy of the middle 80% of its filled states, over all its element's atoms, and its marks are the means around their 10% and 90% points. Its count includes its share of the bonds, so a formally empty shell has one too.", "Energies are from the valence-band top, and states are counted down to −17 eV. A shell may have gaps between its marks, so its centre is a mean and needn't be a level. Weight in a distant band can pull a mark far out, and the centre too.", "The shares of the highest filled and the lowest empty state are means over any states that are degenerate with them. Those within 0.3 eV can differ, since a flatter band nearby can outweigh that state.", "The empty d shell of Cs isn't projected on, so the other atoms' shares take in part of that weight.", "The d shell of Sc is wide enough to take in part of the neighbours' states, so its weight in the filled states can be too high.", "These states are calculated without spin–orbit coupling, which would split Cs 5p.", "The remaining notes are on the crystal's structure and ground state.", "r²SCAN+rVV10 can choose the wrong magnetic order, or give one to a crystal that really has none."], "caution": "Some of these results are doubtful; see the notes after them.", "values": {"filled_shells": {"Cs 5p": {"electrons_per_atom": 6.0, "centre_eV": -10.72, "lower_mark_eV": -11.2, "upper_mark_eV": -10.4}, "Sc 3d": {"electrons_per_atom": 1.7, "centre_eV": null, "lower_mark_eV": null, "upper_mark_eV": -3.3}, "S 3p": {"electrons_per_atom": 5.2, "centre_eV": -3.42, "lower_mark_eV": -4.0, "upper_mark_eV": -2.9}}, "shares_within_0.3_eV_of_the_valence_band_top_percent": {"Sc 3d": 3, "S 3p": 3, "the rest": 94}, "shares_within_0.3_eV_of_the_conduction_band_bottom_percent": {"Sc 3d": 22, "S 3p": 2, "the rest": 76}, "shares_of_the_highest_filled_state_percent": {"Sc 3d": 4, "S 3p": 3, "the rest": 93}, "shares_of_the_lowest_empty_state_percent": {"Sc 3d": 21, "S 3p": 1, "the rest": 78}}, "structure": {"cell": {"a": 10.894, "c": 8.306}, "sites": [["Cs", "6c", 0.1353, 0.8647, 0], ["Cs", "6c", 0.4676, 0.5324, 0.302], ["Sc", "2b", "1/3", "2/3", 0.7045], ["S", "2b", "1/3", "2/3", 0.0007], ["S", "6c", 0.2105, 0.7895, 0.6067]], "relaxed_in": "r²SCAN+rVV10", "starting_structure": "a calculated one from the Alexandria database"}, "ground_state": {"method": "r²SCAN+rVV10", "program": "our DFT code", "energy_above_hull_meV_per_atom": null, "magnetic_order": "antiferromagnetic"}, "notes_on_the_results": {"notes": ["Part of Sc 3d lies far down, among the s bands, which pull its lower mark down to −9.9 eV, and can pull its centre too, which comes out at −3.83 eV, so neither is given as a value.", "The highest energy at which Cs 5p holds most of the states is −10.29 eV, and the next band begins 5.85 eV above that.", "The rest of the states lies in shells that aren't named, such as most elements' outer s, or in no orbital, as between the atoms. At the valence-band top and conduction-band bottom it is so large that the named shells are a poor description. Most metals' empty p shells aren't projected on, so their neighbours' counts and shares take in part of that weight.", "The remaining notes are on the crystal's structure and ground state.", "The spin density's absolute value adds up to 0.82 μB per formula unit, and the moments within atomic spheres, without their signs, to 0.05. Before it's relaxed, this state lies 14.2 meV per atom below the one without spin. DFT often gives a crystal a spread spin that the real one lacks, so that spin, and any gap that it opens, may not be real.", "The lowest ferromagnetic state lies 4.1 meV per atom above this one, with the full k-points and before either is relaxed.", "Another pattern of the spins is too close in energy to rank, so the pattern is in doubt, and with it the bands near the Fermi level.", "The energy above the hull has no value, since the competing phases weren't searched for spins that no one atom holds, which could lower them too."]}, "run_times": {"this_property": ["Our DFT code, r²SCAN+rVV10 single point with density of states (22 atoms, 36 k-points, 252-point k-mesh for the density of states, spin-polarised): 18 min on 16 vCPUs (Intel Xeon)."]}}